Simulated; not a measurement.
{"formula": "CsTbCdSe3", "space_group": "Cmcm", "property": "an insulator's band gap by Slater's half-occupation idea, a semilocal stand-in for GW", "method": {"name": "the DFT-1/2 method, starting from the crystal as relaxed in r²SCAN+rVV10", "program": "VASP 6.6.1; Quantum ESPRESSO 7.5 for the free atoms' tabulated potentials", "run_in": "PBEsol-1/2", "in_general": "Ferreira, Marques and Teles's method (2008) adds to PBEsol the change in an atom's potential on losing half an electron, cut off to give the widest gap. It is self-consistent, without spin–orbit coupling. Against Tran and Blaha's measured gaps (2017), ours average 0.3 eV too wide for 32 semiconductors (at worst 1.0), and too narrow for five wide-gap oxides (0.5), seven wide-gap halides (1.0), and copper(I) oxide and halides (0.9). Quantum ESPRESSO's atomic code gives that change in the potential, and VASP the levels. Our own scripts trim the change, add it to the PAW data, choose the shells and radii, and find the band edges.", "caveats": ["Its base functional and its rule for d shells were kept here partly because the alternatives overshot measured gaps further, and this crystal may have been among those compared.", "Our PAW files hold the 4f electrons of Tb in the core, as those of a trivalent ion, so its 4f moments and levels are left out unless a method treats that shell by name."]}, "structure": {"cell": {"a": 4.254, "b": 15.818, "c": 11.094}, "sites": [["Cs", "4c", 0, 0.257, 0.25], ["Tb", "4a", 0, 0, 0], ["Cd", "4c", 0, 0.5427, 0.25], ["Se", "4c", 0, 0.9405, 0.25], ["Se", "8f", 0, 0.3787, 0.5449]], "relaxed_in": "r²SCAN+rVV10", "starting_structure": "a measured one from the Crystallography Open Database"}, "values": {"band_gap_in_PBEsol-1/2_in_eV": 3.47, "excess_of_the_least_direct_gap_over_the_band_gap_in_PBEsol-1/2_in_eV": 0}, "notes_on_the_results": {"notes": ["Band gap in PBEsol-1/2, by VASP, on the structure that r²SCAN+rVV10 gave: 3.47 eV, direct, at Γ.", "In plain PBEsol, the valence top's projection on the atoms' orbitals is 89% Se p. Half an electron was taken from Se 4p.", "The radius was scanned on a coarser k-mesh, where plain PBEsol gives a gap of 2.02 eV. With Se 4p's potential cut off at 1.66, 1.94 and 2.27 Å, the gap is 3.16, 3.45 and 3.37 eV, so 2.03 Å was taken, at the peak of a curve through those.", "With the correction, the projection is 88% Se p at the valence top, and 42% Cd s, 21% Se p and 20% Se s at the conduction bottom. Only 56% of the bottom projects on the atoms' orbitals, so much of it lies outside their spheres, which those shares don't show.", "Band gap in r²SCAN+rVV10 itself, by our DFT code in the ground state: 2.61 eV, indirect, from Γ to the zone-boundary point k = (0, 1, 0). Here k is in the reciprocal axes of the conventional cell."]}, "run_times": {"this_calculation": ["VASP, PBEsol-1/2 ground state and band-edge search, with the coarser runs that choose the correction (12 atoms, 24 k-points): 2.8 min on 16 vCPUs (AMD EPYC)."]}}